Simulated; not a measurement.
{"material": "amorphous SiO₂/largely crystalline HfO₂ with an oxide layer of 50% B and 50% Mo", "family": "dipole layers between amorphous silica and largely crystalline hafnia", "design": {"dopant": "Mo", "codopant": "B", "share": 50}, "added_cations_1e14_per_cm2": {"B": 3.63, "Mo": 3.63}, "method": "Learned potentials made this structure. NEP89 quenched the two films, and PET-MAD relaxed them, and then, with every mass set to 25 u, melted the middle of the stack at 5000 K, held it at 3200 K for 4.5 ps, cooled it to 1400 K in 9 ps and then to 100 K, and relaxed it. r²SCAN at 500 eV (PAW, Γ point, dipole correction) then relaxed it for up to 12 steps, towards 0.12 eV/Å. Atoms tagged 0 stayed where the potentials put them, and those tagged 2 moved as one body. The undoped stacks' and crystalline oxides' values were calculated beforehand in the DFT code, with the same PAW files. A threshold shift is the vacuum step of a blank, which is the same stack with a layer of HfO₂, less this stack's.", "check_against_measurements": "This method missed its check: for six elements, differences between mean shifts were 0.32 V off, where 0.25 was allowed and predicting no change gives 0.44. That supports a large change's direction, and not its size. The other quantities are unchecked. No measured shift was compared for B. No measured shift was compared for Mo.", "limits": "There is no silicon channel, gate metal or fixed charge, and the layer was put at the interface by hand. The potentials have no explicit long-range electrostatics. PET-MAD's energies favour large dipoles more than r²SCAN's do, so it probably exaggerates differences between layers. The slab's free faces can set its gap. The melt's height is fixed by an assumed volume for each oxide, which the added thickness mostly repeats.", "note": "This is one small glass. Its step scatters from glass to glass by 0.6 to 1.2 V, depending on the layer, so only the mean of many is a prediction. A state's shares are as the DFT code divides it among the atoms, and another division would give other shares.", "zero_of_the_shifts": "The blank only adds HfO₂ to HfO₂, which should shift nothing, yet its vacuum step lies 0.26 ± 0.05 V from that of the stack with no layer, for an unknown cause. So the zero of these shifts is unsure by about that much, and those from the blank were mostly more negative than the measured ones. This layer's mean shift is negative from the blank and positive from the stack with no layer, so the calculation doesn't show which way it moves a threshold.", "threshold_shift_of_all_cells_V": {"mean": -0.224, "standard_error": 0.072, "cells": 122, "mean_from_the_stack_with_no_layer": 0.048}, "r2SCAN": {"vacuum_step_hafnia_less_silica_eV": -0.503, "slab_gap_eV": 2.855, "highest_filled_state_shares": {"O": 0.95, "Si": 0.0, "Hf": 0.05, "B": 0.0, "Mo": 0.0}, "lowest_empty_state_shares": {"O": 0.4, "Si": 0.02, "Hf": 0.0, "B": 0.0, "Mo": 0.57}, "threshold_shift_V": -0.892, "largest_force_left_eV_per_angstrom": 0.169, "dopants": {"B": {"effective_coordination_number": 2.94, "oxygen_bond_angstrom": 1.367, "share_of_its_oxygens_on_Si": 0.08, "share_of_its_oxygens_on_Hf": 0.5}, "Mo": {"effective_coordination_number": 3.88, "oxygen_bond_angstrom": 1.772, "share_of_its_oxygens_on_Si": 0.18, "share_of_its_oxygens_on_Hf": 0.24}}, "Si_O_Si_bridges": 46, "oxygens_on_one_Si": 4, "O_O_bonds": 0}, "structure_from_the_learned_potentials": {"cell_angstrom": [10.5, 10.5, 30.0], "elements": "O O Si O Si O O O O O Si Si O O O O O O O Si O O Si O O O O O Si O O O O Si O Si O Si O O Si O O O Si O O O Si O Si Si Si Si Si O O O O O O O O O Si Si Si Si O Si O Si O O O Hf O O O O O O O Hf Hf O O O O O Hf Hf O O O O O O Hf Hf O O Hf O Hf O O Hf Hf O Hf Hf O O Hf O Hf O O Hf O O O O O O Hf O Hf O O Hf O O O Hf O Hf Hf O O Hf Hf O O B O Mo O Mo Mo O B O O O O O O B O Mo B O O O O O O O", "tags": "11101100100001111100010011001010101110101001101101000000001100000111111121221212111222211121221111211111122112211222122221212222112211121122211211111111111111111111111111", "positions_angstrom": [[1.867, 3.547, 12.241], [10.199, 4.712, 9.651], [2.28, 0.433, 9.574], [2.556, 7.418, 8.853], [2.382, 2.092, 11.834], [7.194, 1.417, 13.231], [2.048, 0.667, 8.026], [3.734, 3.728, 6.093], [1.589, 9.543, 10.007], [0.396, 8.59, 7.809], [4.088, 7.032, 8.503], [5.14, 9.681, 6.974], [4.251, 5.845, 7.416], [2.646, 4.597, 15.179], [5.03, 10.439, 12.014], [7.929, 3.929, 12.604], [0.094, 7.379, 9.986], [0.727, 5.765, 11.845], [7.866, 5.01, 7.704], [4.957, 4.532, 6.777], [5.914, 10.472, 8.176], [8.213, 0.022, 9.457], [1.022, 4.642, 8.667], [4.654, 8.32, 7.713], [6.27, 1.596, 10.388], [6.421, 8.896, 10.363], [7.579, 8.41, 8.005], [7.849, 2.363, 8.443], [8.352, 2.38, 12.64], [9.134, 9.117, 5.932], [9.534, 2.231, 13.813], [1.551, 3.405, 7.755], [7.152, 4.227, 10.081], [1.189, 8.236, 9.157], [7.019, 9.239, 13.014], [10.118, 6.008, 10.683], [4.851, 7.859, 12.182], [7.139, 3.821, 8.523], [3.428, 5.673, 11.947], [9.204, 5.132, 5.561], [2.073, 4.961, 11.46], [6.347, 9.361, 5.899], [3.873, 10.435, 6.301], [2.194, 4.831, 9.813], [5.865, 9.067, 11.877], [7.524, 7.031, 5.818], [6.083, 5.629, 11.977], [1.659, 1.638, 10.456], [2.306, 0.413, 6.443], [3.883, 0.434, 9.789], [7.704, 5.474, 6.155], [7.001, 9.549, 8.999], [0.225, 5.644, 5.948], [2.143, 3.384, 6.213], [7.676, 8.526, 6.379], [5.615, 3.677, 7.994], [6.231, 4.824, 5.749], [2.024, 1.841, 5.709], [4.835, 6.586, 9.856], [8.758, 1.956, 11.122], [0.423, 7.21, 5.492], [0.58, 5.734, 7.542], [1.295, 9.807, 5.777], [1.266, 4.502, 5.384], [0.193, 8.676, 6.217], [4.772, 6.412, 11.471], [7.451, 4.98, 11.467], [7.815, 1.528, 9.859], [9.647, 4.942, 16.248], [6.889, 0.012, 14.033], [3.993, 2.286, 11.606], [4.842, 1.097, 10.913], [9.161, 6.863, 22.781], [3.435, 8.105, 16.459], [7.412, 9.616, 24.555], [5.664, 8.327, 24.175], [3.87, 8.178, 20.909], [2.166, 4.344, 22.592], [3.85, 0.232, 20.822], [3.916, 1.933, 24.614], [5.422, 8.024, 18.925], [7.426, 3.032, 20.798], [5.722, 0.346, 19.1], [9.168, 3.085, 24.18], [0.413, 0.5, 23.081], [5.67, 4.335, 22.595], [0.417, 1.934, 24.608], [5.872, 6.086, 16.284], [7.905, 7.274, 15.964], [2.031, 2.58, 18.94], [9.162, 8.328, 24.174], [9.146, 9.273, 20.514], [3.909, 9.618, 24.549], [7.413, 7.176, 24.602], [10.338, 1.374, 16.597], [2.064, 0.144, 18.951], [3.981, 5.445, 20.966], [8.935, 7.312, 19.484], [7.413, 5.744, 23.075], [7.452, 1.459, 19.428], [7.453, 0.176, 20.997], [0.419, 8.235, 20.638], [5.585, 9.304, 20.429], [7.824, 4.685, 17.749], [2.176, 9.322, 20.48], [3.911, 7.178, 24.601], [3.914, 4.373, 24.547], [2.192, 4.019, 20.423], [0.376, 1.421, 19.288], [0.409, 9.619, 24.546], [3.912, 5.747, 23.075], [5.986, 4.266, 17.177], [7.584, 5.687, 20.742], [7.418, 1.931, 24.616], [3.914, 0.5, 23.087], [0.415, 4.374, 24.543], [3.924, 6.807, 19.363], [5.667, 9.586, 22.597], [2.164, 6.866, 22.777], [5.668, 3.082, 24.182], [2.166, 1.614, 22.793], [9.086, 0.033, 18.976], [5.663, 6.86, 22.785], [0.361, 0.233, 20.94], [2.161, 9.59, 22.591], [9.166, 4.339, 22.592], [2.166, 3.085, 24.177], [5.667, 1.61, 22.8], [3.779, 1.34, 19.021], [3.925, 3.167, 17.278], [9.164, 1.614, 22.796], [7.415, 0.497, 23.088], [0.377, 5.48, 20.927], [9.964, 4.961, 18.631], [6.047, 2.813, 18.692], [2.162, 8.33, 24.171], [5.227, 5.23, 18.773], [5.628, 4.073, 20.407], [0.413, 5.749, 23.07], [7.418, 4.372, 24.55], [9.158, 9.589, 22.595], [9.257, 4.038, 20.447], [0.583, 6.719, 19.239], [0.414, 7.178, 24.597], [8.613, 6.093, 11.254], [6.462, 7.255, 16.098], [2.134, 0.849, 12.854], [3.637, 3.276, 15.527], [7.334, 8.111, 20.861], [4.276, 9.477, 15.935], [9.637, 6.763, 15.876], [4.035, 0.208, 17.155], [7.892, 6.973, 20.302], [0.091, 7.402, 17.215], [0.408, 2.914, 20.774], [2.901, 1.727, 14.87], [2.245, 7.911, 18.977], [5.532, 0.166, 14.82], [5.327, 3.671, 15.158], [2.705, 0.614, 14.07], [5.935, 8.492, 15.935], [9.037, 1.529, 15.487], [9.128, 4.805, 17.573], [4.009, 2.903, 20.445], [2.213, 5.437, 19.034], [9.159, 2.541, 18.996], [7.787, 2.411, 16.254], [10.305, 7.136, 14.385], [3.011, 9.888, 14.536], [8.257, 10.422, 15.047]]}, "structure_after_r2SCAN": {"cell_angstrom": [10.5, 10.5, 30.0], "elements": "O O Si O Si O O O O O Si Si O O O O O O O Si O O Si O O O O O Si O O O O Si O Si O Si O O Si O O O Si O O O Si O Si Si Si Si Si O O O O O O O O O Si Si Si Si O Si O Si O O O Hf O O O O O O O Hf Hf O O O O O Hf Hf O O O O O O Hf Hf O O Hf O Hf O O Hf Hf O Hf Hf O O Hf O Hf O O Hf O O O O O O Hf O Hf O O Hf O O O Hf O Hf Hf O O Hf Hf O O B O Mo O Mo Mo O B O O O O O O B O Mo B O O O O O O O", "tags": "11101100100001111100010011001010101110101001101101000000001100000111111121221212111222211121221111211111122112211222122221212222112211121122211211111111111111111111111111", "positions_angstrom": [[1.942, 3.597, 12.245], [10.195, 4.705, 9.643], [2.3, 0.438, 9.591], [2.556, 7.418, 8.853], [2.478, 2.134, 11.901], [7.403, 1.421, 13.108], [2.048, 0.667, 8.026], [3.734, 3.728, 6.093], [1.6, 9.543, 9.999], [0.396, 8.59, 7.809], [4.088, 7.032, 8.503], [5.14, 9.681, 6.974], [4.251, 5.845, 7.416], [3.084, 4.763, 15.652], [5.063, 10.47, 12.026], [7.983, 3.948, 12.548], [0.1, 7.373, 9.979], [0.701, 5.757, 11.84], [7.866, 5.01, 7.704], [4.957, 4.532, 6.777], [5.914, 10.472, 8.176], [8.237, 0.007, 9.431], [1.022, 4.642, 8.667], [4.654, 8.32, 7.713], [6.323, 1.568, 10.384], [6.429, 8.918, 10.368], [7.579, 8.41, 8.005], [7.849, 2.363, 8.443], [8.517, 2.432, 12.536], [9.134, 9.117, 5.932], [9.776, 2.316, 13.592], [1.551, 3.405, 7.755], [7.13, 4.246, 10.068], [1.189, 8.236, 9.157], [7.098, 9.259, 12.989], [10.106, 6.008, 10.668], [4.902, 7.888, 12.205], [7.139, 3.821, 8.523], [3.407, 5.767, 11.93], [9.204, 5.132, 5.561], [2.077, 5.0, 11.456], [6.347, 9.361, 5.899], [3.873, 10.435, 6.301], [2.188, 4.847, 9.81], [5.905, 9.103, 11.896], [7.524, 7.031, 5.818], [6.069, 5.623, 11.977], [1.717, 1.593, 10.565], [2.306, 0.413, 6.443], [3.907, 0.433, 9.788], [7.704, 5.474, 6.155], [7.001, 9.549, 8.999], [0.225, 5.644, 5.948], [2.143, 3.384, 6.213], [7.676, 8.526, 6.379], [5.615, 3.677, 7.994], [6.231, 4.824, 5.749], [2.024, 1.841, 5.709], [4.848, 6.617, 9.858], [8.863, 2.019, 11.003], [0.423, 7.21, 5.492], [0.58, 5.734, 7.542], [1.295, 9.807, 5.777], [1.266, 4.502, 5.384], [0.193, 8.676, 6.217], [4.785, 6.456, 11.476], [7.444, 4.999, 11.448], [7.858, 1.516, 9.834], [10.43, 5.592, 16.351], [7.153, 0.059, 13.983], [4.068, 2.333, 11.559], [4.881, 1.106, 10.901], [9.708, 7.174, 22.945], [3.982, 8.283, 16.547], [7.958, 9.927, 24.718], [6.21, 8.638, 24.339], [4.441, 8.505, 21.09], [2.712, 4.654, 22.755], [4.381, 0.553, 20.986], [4.462, 2.244, 24.777], [5.946, 8.439, 19.073], [8.005, 3.343, 20.98], [6.242, 0.797, 19.269], [9.714, 3.395, 24.343], [0.959, 0.81, 23.244], [6.216, 4.646, 22.758], [0.964, 2.244, 24.772], [6.479, 6.538, 16.498], [8.49, 7.77, 16.269], [2.544, 2.934, 19.108], [9.708, 8.639, 24.337], [9.681, 9.601, 20.682], [4.455, 9.928, 24.713], [7.959, 7.486, 24.765], [10.866, 1.287, 16.189], [2.561, 0.479, 19.137], [4.538, 5.758, 21.118], [9.475, 7.659, 19.673], [7.96, 6.055, 23.239], [8.028, 1.826, 19.562], [7.994, 0.498, 21.131], [0.966, 8.56, 20.809], [6.128, 9.693, 20.586], [8.496, 4.891, 17.474], [2.726, 9.639, 20.66], [4.457, 7.488, 24.765], [4.46, 4.684, 24.71], [2.764, 4.362, 20.582], [0.917, 1.762, 19.54], [0.955, 9.929, 24.709], [4.458, 6.057, 23.239], [6.577, 4.691, 17.302], [8.122, 6.009, 20.877], [7.964, 2.242, 24.78], [4.46, 0.81, 23.251], [0.961, 4.685, 24.706], [4.49, 7.171, 19.536], [6.214, 9.897, 22.76], [2.71, 7.177, 22.941], [6.214, 3.392, 24.345], [2.712, 1.924, 22.956], [9.666, 0.39, 19.158], [6.209, 7.17, 22.948], [0.901, 0.539, 21.138], [2.707, 9.9, 22.755], [9.712, 4.649, 22.755], [2.713, 3.396, 24.341], [6.213, 1.921, 22.963], [4.267, 1.652, 19.155], [4.537, 3.189, 17.471], [9.71, 1.925, 22.959], [7.961, 0.807, 23.252], [0.917, 5.804, 21.068], [10.436, 5.369, 18.739], [6.78, 3.298, 18.814], [2.709, 8.64, 24.334], [5.808, 5.608, 18.92], [6.207, 4.415, 20.549], [0.959, 6.059, 23.233], [7.964, 4.683, 24.713], [9.704, 9.9, 22.758], [9.818, 4.38, 20.599], [1.133, 7.075, 19.402], [0.96, 7.489, 24.761], [8.595, 6.122, 11.212], [7.053, 7.721, 16.348], [2.324, 1.022, 13.072], [4.178, 3.488, 15.75], [7.843, 8.433, 21.024], [4.712, 9.735, 16.081], [10.262, 7.415, 16.121], [4.507, 0.407, 17.355], [8.42, 7.308, 20.468], [0.642, 8.042, 17.511], [0.958, 3.252, 20.975], [3.532, 2.066, 14.782], [2.812, 8.254, 19.152], [5.818, 0.324, 14.791], [5.799, 4.114, 15.364], [3.066, 0.884, 14.221], [6.478, 8.931, 16.165], [9.452, 1.524, 15.28], [9.772, 5.212, 17.561], [4.596, 3.24, 20.52], [2.76, 5.778, 19.197], [9.75, 2.912, 19.13], [8.354, 2.423, 16.223], [10.907, 7.944, 14.664], [3.309, 10.204, 14.816], [8.576, 10.443, 14.858]]}, "run_times": ["melt and quench of 2 cells with the learned potential PET-MAD, 64 runs (170 atoms): 2,168 to 5,358 s each on 4 vCPUs (AMD EPYC, Intel Xeon).", "r²SCAN relaxation, 128 runs (170 atoms): 112 to 1,341 s each on 16 vCPUs (AMD EPYC, Intel Xeon).", "HSE06 single point, 4 runs (170 atoms): 652 to 922 s each on 16 vCPUs (AMD EPYC, Intel Xeon)."]}